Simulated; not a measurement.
{"formula": "La2Zr2O7", "space_group": "C2/m", "property": "point defect", "of": {"defect": "La on Zr's site"}, "method": {"name": "DD-RSH-CAM supercell at one k-point, with the atoms held where r²SCAN left them after a search in PBEsol, and corrected for its size", "program": "VASP 6.6.1, with our DFT code for the band gap and the permittivities, and pydefect 0.10.1 for the correction"}, "notes": ["Charges from +3 to −1 were calculated, in a supercell of 55 atoms whose images lie 9.9 Å apart. There, at one mean-value k-point, away from Γ, VASP relaxed 17 defect structures with PBEsol, and then, with r²SCAN, the best at each charge that the defect held. A relaxation stops, often at its first step in the second functional, once it is predicted to gain under 4 meV more in the first or 8 meV in the second, and that gain is counted. One that runs out of steps may have up to 50 meV left. The size correction (after Kumagai and Oba) uses a static permittivity of 10.1 to 15.3 by axis.", "VASP then ran DD-RSH-CAM on five of the defect's structures and on the perfect cell, with the atoms held. Those are the states that were stable in r²SCAN or might become so, with any other spin that lay lowest in PBEsol but that neither of the two could hold, and the hybrid hasn't tested any other charge. The valence-band top is the perfect cell's highest level, moved by r²SCAN's step from its k-point to the true top, and the gap of 7.2 eV is DD-RSH-CAM's by our DFT code. DD-RSH-CAM's share of exact exchange falls from 100% at short range to 28% at long range, which is the inverse of the crystal's electronic permittivity, and is half way between at 0.4 Å. Where a band edge is made of d levels whose shell isn't full, DD-RSH-CAM's gap can be far too wide: by 1 to 3 eV in the monoxides from MnO to NiO (Liu et al., 2020, J. Phys.: Condens. Matter 32, 015502). In our tests it is 0.7 eV too wide in TiO₂, whose shell is empty, and in LiCoO₂, whose cobalt has no moment, it is 6.5 eV where HSE06 gives 4.2.", "Where La has a partly filled d or f shell, its levels are less sure, since its structures and spins come from semilocal functionals, and a hybrid too can misplace such a shell. Much of the conduction-band bottom lies on La, whose 4f levels r²SCAN misplaces, so the defect's levels are less sure than usual.", "This La has no valence electron left to give once the defect's charge is −1, so at +1 the further holes are on the host's atoms. Only the nearest neighbours are listed, so longer bonds may be left out.", "The remaining notes are on the crystal's structure and ground state.", "The gap in r²SCAN is typically 20 to 30% too narrow, by our tests."], "caution": "Some of these results are doubtful; see the notes after them.", "values": {"host_band_gap_eV": 7.2, "stable_charges": [2, 1, -1], "transition_levels": [{"charges": "+2/+1", "above_valence_band_eV": 2.02, "below_conduction_band_eV": 5.18}, {"charges": "+1/-1", "above_valence_band_eV": 2.31, "below_conduction_band_eV": 4.89}]}, "structure": {"cell": {"a": 7.189, "b": 10.04, "c": 5.651, "beta": 100.51}, "sites": [["La", "4g", 0, 0.3072, 0], ["Zr", "4i", 0.2531, 0, 0.4023], ["O", "2c", 0, 0, 0.5], ["O", "4i", 0.4412, 0, 0.7195], ["O", "8j", 0.2327, 0.1642, 0.2057]], "relaxed_in": "r²SCAN", "starting_structure": "a calculated one from the Alexandria database"}, "ground_state": {"method": "r²SCAN", "program": "our DFT code", "energy_above_hull_meV_per_atom": 156, "magnetic_order": "none"}, "notes_on_the_results": {"notes": ["As the Fermi level rises through the gap, the defect's charge goes from +2 to +1, then −1. (+2/+1) lies 2.02 eV above the valence-band top and 5.18 eV below the conduction-band bottom. (+1/−1) lies 2.31 eV above the valence-band top and 4.89 eV below the conduction-band bottom. It takes more than one electron at once (negative U), and there the charge 0 lies 0.11 eV higher.", "Counting from the valence-band top, the study from r²SCAN's energies, in HSE06's gap of 5.6 eV, has (+2/+1) at 0.78 eV; (+1/0) unsettled at 0.81 eV; (0/−1) at 1.47 eV. That puts (+2/+1) 4.86 eV and (0/−1) 4.17 eV below HSE06's conduction-band bottom. That study's energy at a charge of 0 isn't plain r²SCAN's, whose self-interaction tends to spread a carrier. The trapped hole's energy is taken from its orbital, as calculated in the same structure without that carrier.", "At a charge of −1, it has 5 O at 2.19 to 2.63 Å, where Zr had 5 O at 1.98 to 2.42 Å. At a charge of +1, it has 5 O at 2.17 to 2.61 Å, where Zr had 5 O at 1.98 to 2.42 Å, and lies 0.8 Å off the site, and one O atom has moved 1.4 Å off its site, and two O have formed a bond of 1.46 Å. At a charge of +2, with one unpaired electron and 96% of the atoms' spin on two O, it has 4 O at 2.14 to 2.55 Å, where Zr had 4 O at 1.98 to 2.04 Å (of which 1 O is now 2.62 Å away), and lies 1.0 Å off the site, and one O atom has moved 1.5 Å off its site, and two O have formed a bond of 1.34 Å.", "At a charge of +2, DD-RSH-CAM leaves a force of 2.6 eV/Å, net of any in the perfect cell, on an atom, so that state might gain up to some tenths of an eV by relaxing. With self-interaction taken out, the study in r²SCAN traps a hole 1.47 eV from the valence-band top, at a charge of 0. Methods can differ by half an eV or more on such a carrier, even on one structure.", "In the study in r²SCAN, the last hole at a charge of +2 is bound hardly more deeply, if at all, than one that traps itself in the perfect crystal, which gains 0.74 eV with its self-interaction avoided. So it may belong or pass to the host, and that charge may not be stable.", "The remaining notes are on the crystal's structure and ground state.", "The crystal lies 156 meV per atom above another structure of this formula, a measured one (COD 2002248) in space group Fd-3m."], "on_the_method": {"known_error": "This sort of defect wasn't checked systematically, but donors' levels deeper than 0.1 eV were 0.4 eV from measured ones on average, and anion vacancies' 0.2 eV."}}, "run_times": {"this_property": ["Our DFT code, r²SCAN DFPT permittivity and Born charges with their ground state (11 atoms, 48 k-points, further k-points of its own for the field's response): 9 s on 16 vCPUs (AMD EPYC).", "Our DFT code, RPA@r²SCAN dielectric matrix at one q-point with its ground state (11 atoms, 3 k-points, 836 empty bands, 150 eV screening cutoff): 11 s on 16 vCPUs (AMD EPYC).", "Our DFT code, DD-RSH-CAM single point (11 atoms, 30 k-points): 37 s on 16 vCPUs (Intel Xeon).", "Our DFT code, DD-RSH-CAM's screened stand-in single point with band energies (11 atoms, 30 k-points, bands at 3 k-points): 62 s on 16 vCPUs (AMD EPYC).", "Our DFT code, r²SCAN single point (11 atoms, 48 k-points): 8 s on 4 vCPUs (AMD EPYC).", "Our DFT code, HSE06 single point with band energies (11 atoms, 30 k-points, bands at 3 k-points): 62 s on 16 vCPUs (AMD EPYC).", "Our DFT code, r²SCAN single point with band energies (11 atoms, 80 k-points, bands at 4 k-points): 9 s on 4 vCPUs (AMD EPYC).", "Our DFT code, r²SCAN DFPT Γ-point phonons, permittivity and Born charges with their ground state (11 atoms, 48 k-points, further k-points of its own for the field's response): 24 s on 16 vCPUs (AMD EPYC).", "pydefect, finite-size charge corrections, 28 runs: 2 to 3 s each on 4 vCPUs (AMD EPYC), summing to 66 s.", "Its runs, timed or not, include those on the perfect crystal, and the semilocal search for the defect's structures."]}}